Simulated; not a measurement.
{"formula": "MnCr2S4", "space_group": "C2/m", "property": "lattice thermal conductivity", "of": {"temperature_K": 600}, "method": {"name": "the phonons' Boltzmann equation with three-phonon, four-phonon and isotope scattering but none by spins, and wave-like tunnelling between branches, on forces from r²SCAN", "program": "The DFT code, phono3py 4.13 and FourPhonon 1.3, with our own scripts for the force constants", "known_error": "In our test of r²SCAN near 300 K on 44 crystals that are bonded in three dimensions, it lay typically 13% above single crystals' measured values and 50% above polycrystals', and one in ten was off by a factor of 2. None of those was a metal or a magnet, or held hydrogen."}, "notes": ["The crystal is taken as perfectly ordered, and any mixing of its elements on one kind of site, as in a solid solution, would usually lower the conductivity, and greatly if their masses differ widely.", "The conductivity is a mean over directions, for the perfect lattice as it is at 0 K, whether or not that survives to this temperature.", "The force constants were fitted to the forces in 100 randomly displaced supercells, with Born charges found by perturbation theory with PBEsol+U, on the crystal as relaxed in that, with a U of 2.8 eV on Cr and 3.9 eV on Mn.", "The forces are those of the antiferromagnetic state that was calculated, at 0 K. Heat that the spins carry is left out, and so is their scattering of phonons. That scattering would lower the lattice's part, above all where the spins are disordered. In our test at 300 K, MnF₂, MnO and MnTe, and NiO and Fe₂O₃ with a U, came out at 0.7 to 1.4 times their measured conductivities, but Cr₂O₃ at 3.4 times.", "The strongest bonds set the cubic forces' share, which says little of a loosely held atom.", "The carriers' medians are weighted by the heat that each mode carries, and that of the free path needn't be the product of the other two. These medians follow whichever modes still carry the heat, so more scattering can raise them.", "The carriers' speed along a direction is only its part that way, and the figures that name no direction are of the mean.", "Branches are counted from the lowest at each wavevector.", "The phonons' mesh has 1,530 wavevectors, and a listed mode's share of the heat is that of all its equivalent wavevectors together. The modes nearest Γ also stand for the longer waves that the mesh misses, so their shares, and those of the lowest frequencies, depend on the mesh.", "Tunnelling between branches is in the conductivity, and is left out of the shares of the heat and of the medians.", "The grains' walls are taken to scatter every phonon. The values by axis within one grain have the bulk crystal's tunnelling.", "An element's sites are numbered in the order in which the structure lists them.", "The heat capacity and the diffusivity too are the vibrations' alone.", "Wavevectors q are in the reciprocal axes of the conventional cell.", "The remaining notes are on the crystal's structure and ground state.", "A real form can lie above another if it is made at high pressure or temperature. DFT can also misrank two forms, as r²SCAN puts rutile above anatase, and hcp Co above bcc.", "r²SCAN can choose the wrong magnetic order, or give one to a crystal that really has none."], "caution": "The crystal's structure or ground state is in some doubt; see the notes after the results.", "structure": {"cell": {"a": 13.149, "b": 3.504, "c": 5.971, "beta": 117.55}, "sites": [["Mn", "2a", 0, 0, 0], ["Cr", "4i", 0.2571, 0, 0.2411], ["S", "4i", 0.1299, 0, 0.7982], ["S", "4i", 0.3597, 0, 0.6995]], "relaxed_in": "r²SCAN", "starting_structure": "a calculated one from the Materials Project"}, "values": {"conductivity_W_per_m_K": 2.8, "conductivity_by_axis_W_per_m_K": {"a": 1.9, "b": 4.0, "c": 2.6}, "principal_conductivities_W_per_m_K": [1.6, 2.6, 4.0], "isotopically_pure_conductivity_W_per_m_K": 2.8, "conductivity_in_100_nm_grains_W_per_m_K": 2.3, "conductivity_by_axis_within_one_100_nm_grain_W_per_m_K": {"a": 1.5, "b": 3.5, "c": 2.1}, "frequency_below_which_heat_is_carried_in_100_nm_grains_cm-1": {"50%": 86, "90%": 204}, "percent_of_heat_by_the_lowest_three_branches_in_100_nm_grains": 66, "lattice_thermal_diffusivity_mm2_per_s": 1.2, "isochoric_heat_capacity_MJ_per_m3_K": 2.31, "heat_carriers": {"median_free_path_nm": 9.9, "median_speed_km_per_s": 3.0, "median_lifetime_ps": 3.3, "percent_of_heat_capacity_that_carries_half_the_heat": 1.5}, "heat_carriers_along_the_best_direction": {"median_speed_km_per_s": 2.2, "median_lifetime_ps": 2.3, "percent_of_heat_capacity_that_carries_half_the_heat": 2.2}, "heat_carriers_along_the_worst_direction": {"median_speed_km_per_s": 2.2, "median_lifetime_ps": 5.2, "percent_of_heat_capacity_that_carries_half_the_heat": 0.35}, "frequency_below_which_heat_is_carried_cm-1": {"50%": 77, "90%": 189}, "percent_of_heat_by_frequency_cm-1": {"0 to 50": 28, "50 to 100": 37, "100 to 150": 17, "150 to 200": 10, "200 to 250": 3, "250 to 300": 2, "over 300": 4}, "percent_of_heat_by_branch": {"1": 18, "2": 29, "3": 25, "4": 6, "5": 5, "6": 4, "7 to 21": 14}, "modes_that_carry_the_most_heat": [{"branch": 3, "at": "q = (0, 1/17, 0)", "equivalent_wavevectors": 2, "frequency_cm-1": 36, "speed_km_per_s": 6.3, "lifetime_ps": 20, "percent_of_heat": 2.5}, {"branch": 3, "at": "q = (1/5, 0, 0)", "equivalent_wavevectors": 2, "frequency_cm-1": 31, "speed_km_per_s": 5.3, "lifetime_ps": 27, "percent_of_heat": 2.4}, {"branch": 3, "at": "q = (1/45, 1/17, −1/9)", "equivalent_wavevectors": 4, "frequency_cm-1": 51, "speed_km_per_s": 5.7, "lifetime_ps": 9.1, "percent_of_heat": 1.6}, {"branch": 3, "at": "q = (1/45, 0, −1/9)", "equivalent_wavevectors": 2, "frequency_cm-1": 39, "speed_km_per_s": 5.7, "lifetime_ps": 14, "percent_of_heat": 1.6}, {"branch": 2, "at": "q = (1/5, 1/17, 0)", "equivalent_wavevectors": 4, "frequency_cm-1": 28, "speed_km_per_s": 3.5, "lifetime_ps": 24, "percent_of_heat": 1.6}, {"branch": 3, "at": "q = (2/9, 1/17, −1/9)", "equivalent_wavevectors": 4, "frequency_cm-1": 54, "speed_km_per_s": 5.9, "lifetime_ps": 7.8, "percent_of_heat": 1.5}, {"branch": 3, "at": "q = (2/9, 0, −1/9)", "equivalent_wavevectors": 2, "frequency_cm-1": 41, "speed_km_per_s": 5.8, "lifetime_ps": 12, "percent_of_heat": 1.4}, {"branch": 2, "at": "q = (1/45, 1/17, −1/9)", "equivalent_wavevectors": 4, "frequency_cm-1": 33, "speed_km_per_s": 3.7, "lifetime_ps": 17, "percent_of_heat": 1.3}], "heat_capacity_weighted_anharmonic_linewidth_percent_of_frequency": 3.5, "cubic_forces_at_classical_thermal_displacements_percent_of_harmonic": 23, "four_phonon_percent_of_heat_carrying_phonons_scattering": 15, "tunnelling_percent_of_conductivity": 9}, "ground_state": {"method": "r²SCAN", "program": "dft", "energy_above_hull_meV_per_atom": 32, "magnetic_order": "antiferromagnetic"}, "notes_on_the_results": {"notes": ["The direction of the lowest principal value lies 5° from the normal to b and c.", "The conductivity would be 17% higher without four-phonon scattering, and 1% lower in the relaxation-time approximation.", "Our own correction for the longest sound waves, which phono3py's mesh samples poorly, gives 9% of the conductivity.", "Tunnelling isn't calculated again for the mean values without four-phonon scattering, with one isotope of each element and in grains, but is held at 0.26 W/(m K).", "By the fitted force constants, the lowest optical mode at Γ is 99 cm⁻¹, moving the atoms mostly along b, with 78% of its kinetic energy on Mn and 14% on Cr; and the lowest mode of the waves that double the cell, at the zone-boundary point q = (1, 0, 0), is 62 cm⁻¹, moving the atoms mostly along b, with 52% of its kinetic energy on Cr and 48% on S (29% on S1 and 19% on S2).", "A separate calculation of its harmonic spectrum, by frozen waves, found no imaginary mode at its own wavevectors.", "The remaining notes are on the crystal's structure and ground state.", "The crystal lies 32 meV per atom above another structure of this formula, a measured one (COD 9012044) in space group Fd-3m.", "Without a U, the gap in r²SCAN of a compound with moments on an open d shell can be several times too narrow."]}, "run_times": {"this_property": ["Drawing of randomly displaced supercells: 2 s on 4 vCPUs (AMD EPYC).", "r²SCAN single point, 104 runs (spin-polarised): from 12 s (42 atoms, 2×2×2 k-mesh) to 2.5 min (70 atoms, 24 k-points) on 16 vCPUs (AMD EPYC), summing to 66 min.", "PBEsol+U single point (14 atoms, 48 k-points, spin-polarised): 11 s on 4 vCPUs (AMD EPYC).", "PBEsol+U single point, 2 runs (14 atoms, spin-polarised): 10 s (216 k-points) and 13 s (288 k-points) on 16 vCPUs (AMD EPYC).", "PBEsol+U relaxation (14 atoms, 120 k-points, spin-polarised, 6 steps): 16 s on 16 vCPUs (AMD EPYC).", "PBEsol+U single point with band energies, 3 runs (14 atoms, 216 k-points, spin-polarised): from 12 s (bands at 15 k-points) to 33 s (bands at 169 k-points) on 16 vCPUs (AMD EPYC), summing to 59 s.", "PBEsol+U DFPT permittivity and Born charges with their ground state (14 atoms, 120 k-points, 384-point k-mesh for the field's response in a reduced basis, spin-polarised): 8.0 min on 32 vCPUs (AMD EPYC).", "phono3py and FourPhonon, phonon Boltzmann transport with three-phonon scattering and randomly sampled four-phonon processes, after a fit of force constants to given forces (7 atoms, 1,530 three-phonon q-points): 4.7 min on 16 vCPUs (AMD EPYC).", "Together these used 23 vCPU-hours."]}}